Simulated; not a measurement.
{"formula": "ScMgPdSn", "space_group": "F-43m", "property": "relaxed structure and formation energy", "method": {"name": "r²SCAN", "program": "dft", "known_error": "On alloys and other crystals with few anions or none in our tests, it missed measured formation enthalpies by 0.05 eV per atom and volumes by 1.5% on average. Its competing phases and elements may have used any of our builds. Put on one zero, their energies agreed within 0.13 meV per atom in nine of ten, but about one magnetic run in fifty ended in another state."}, "notes": ["A learned potential took the relaxation's first steps, and DFT finished it. No distortion of lower symmetry was looked for, except any that an order of spins or orbitals brings, so the crystal may be unstable against one.", "The values with spin–orbit coupling rest on a further run, with no atom moved. All the others leave it out.", "The hull is built from a list of measured and predicted phases of these elements, in the same method. Most of those were relaxed by a learned potential and then loosely by DFT, which in a few left the potential's cell as it was.", "In our tests the cohesive energies of 22 transition metals missed by 0.4 eV per atom on average, and a compound carries its elements' errors in proportion.", "The states at the Fermi level are averaged over about 0.1 eV.", "Our list of phases has no other structure of this formula, so none was compared.", "r²SCAN puts grey tin, the reference for Sn, about 0.1 eV per atom too far below white tin, the metal (against the real difference in Mehl et al., arXiv:2010.07168). So a metal's formation energy can be about 0.1 eV too high for each Sn atom, as our fit to measured intermetallics also finds, with a wide scatter. That changes its energy above the hull only where elemental Sn is a competing phase."], "values": {"formation_energy_eV_per_atom": -0.613, "energy_above_hull_meV_per_atom": 95, "cohesive_energy_eV_per_atom": 3.89, "band_gap_eV": 0.0, "states_at_fermi_level_per_eV_per_atom": 0.35, "unenhanced_sommerfeld_coefficient_mJ_per_K2_per_mol_of_atoms": 0.83, "density_g_per_cm3": 6.32, "volume_Å3_per_atom": 19.34, "magnetic_order": "none", "formation_energy_with_spin_orbit_eV_per_atom": -0.611, "band_gap_with_spin_orbit_eV": 0.0, "states_at_fermi_level_with_spin_orbit_per_eV_per_atom": 0.36, "dimensions_of_bonding": 3, "is_polar": false, "nearest_neighbours_Å": {"Mg–Pd": 2.93, "Sc–Pd": 2.93, "Sc–Sn": 2.93}, "neighbours": {"Sc": "4 Pd at 2.93 Å, 4 Sn at 2.93 Å and 6 Mg at 3.38 Å", "Mg": "4 Pd at 2.93 Å, 4 Sn at 2.93 Å and 6 Sc at 3.38 Å", "Pd": "4 Sc at 2.93 Å, 4 Mg at 2.93 Å and 6 Sn at 3.38 Å", "Sn": "4 Sc at 2.93 Å, 4 Mg at 2.93 Å and 6 Pd at 3.38 Å"}, "lowest_mixture_of_other_formulas": [{"formula": "MgPd", "space_group": "Pm-3m", "share_of_atoms": 0.375, "formation_energy_eV_per_atom": -0.717, "structure_is_from": "the Materials Project"}, {"formula": "Sc6Sn5", "space_group": "Ibam", "share_of_atoms": 0.344, "formation_energy_eV_per_atom": -0.729, "structure_is_from": "the Materials Project"}, {"formula": "ScPdSn", "space_group": "P-62c", "share_of_atoms": 0.188, "formation_energy_eV_per_atom": -0.879, "structure_is_from": "the Materials Project"}, {"formula": "Mg2Sn", "space_group": "Fm-3m", "share_of_atoms": 0.094, "formation_energy_eV_per_atom": -0.26, "structure_is_from": "the Materials Project"}], "energy_above_that_mixture_meV_per_atom": 95}, "structure": {"cell": {"a": 6.764}, "sites": [["Sc", "4a", 0, 0, 0], ["Mg", "4b", 0.5, 0.5, 0.5], ["Pd", "4c", 0.25, 0.25, 0.25], ["Sn", "4d", 0.75, 0.75, 0.75]], "relaxed_in": "r²SCAN", "before_relaxation": {"source": "a calculated one from the Alexandria database", "space_group": "F-43m", "cell": {"a": 6.794}, "sites": [["Sc", "4a", 0, 0, 0], ["Mg", "4b", 0.5, 0.5, 0.5], ["Pd", "4c", 0.25, 0.25, 0.25], ["Sn", "4d", 0.75, 0.75, 0.75]]}}, "notes_on_the_results": {"notes": ["The formation energy is relative to hcp Sc (ferromagnetic in r²SCAN, unlike the real metal; the moments lower that metal by about 40 meV per Sc atom), hcp Mg, fcc Pd (ferromagnetic in r²SCAN, unlike the real metal; the moments lower that metal by about 10 meV per Pd atom) and grey Sn.", "No lower state came from starting with parallel or opposed spins."]}, "run_times": {"relaxation_and_ground_state": ["The learned potential PET-MAD, first guess at the structure, which DFT may not use (4 atoms): 11 s on 4 vCPUs (AMD EPYC).", "r²SCAN single point, 8 runs: from 6 s (4 atoms, 432 k-points, light settings) to 20 s (8 atoms, 256 k-points, spin-polarised, light settings) on 4 vCPUs (Intel Xeon), summing to 89 s.", "r²SCAN relaxation, 2 runs (4 atoms): 10 s (8×8×8 k-mesh, 3 steps) and 33 s (14×14×14 k-mesh, 4 steps) on 4 vCPUs (Intel Xeon).", "r²SCAN single point with band energies (4 atoms, 8×8×8 k-mesh, bands at 108 k-points): 14 s on 4 vCPUs (Intel Xeon).", "r²SCAN single point with density of states (4 atoms, 12×12×12 k-mesh): 14 s on 4 vCPUs (Intel Xeon).", "r²SCAN+SOC single point with density of states (4 atoms, 12×12×12 k-mesh): 18 s on 16 vCPUs (Intel Xeon).", "Together these used 16 vCPU-minutes."]}}